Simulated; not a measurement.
{"molecule": "thiophene", "what": "How thiophene ionises, takes up an electron and breaks into ions, in the gas", "formula": "C4H4S", "smiles": "c1ccsc1", "about": "Each species is calculated as one molecule in vacuum, in its lowest form found. Molecules are chosen to fill series, and some have never been made.", "series": ["The ions of aromatic heterocycles, in the gas", "Ions by the loss of H from aromatic heterocycles, in the gas"], "method": {"program": "PySCF 2.15.1, with density fitting. Our own code converges most of its orbitals, by direct minimisation, moves the atoms, and does some of its sums in a faster order.", "structures": "Relaxed in ωB97X-D3(BJ) and def2-TZVP (def2-SVP on C and H past 12 atoms), with core potentials beyond Kr, and with diffuse s and p functions for an anion. Differences of its forces gave the harmonic vibrations. Hirshfeld's charges and spins rest on spherical, spin-restricted Hartree–Fock atoms in their ground configurations, with fractional fillings.", "search": "A neutral's shapes, conformers and spins were searched with the learned potential OrbMol-v2, and then with DFT. Each ion was relaxed in its likely spins, first in def2-SVP, from the neutral's structure, from forms that the potential proposed and, with up to 8 atoms, from stretched and bent ones. It's the lowest form that any start reached, even if its bonds changed. Other isomers weren't searched for, and may lie lower.", "energies": "Differences of single points on those structures, with all electrons and scalar relativity (X2C), in x2c-TZVPPall with diffuse s, p and d functions (on H, x2c-TZVPall with a diffuse s). Each electronic state is the lowest found in ωB97X-D3(BJ), and the other methods start from it. Open shells are unrestricted, and so is a singlet where that was found to lower it. The main method is ωB97M-V, whose VV10 term is added after convergence, and B2GP-PLYP is a double hybrid. Each species has the spin that is lowest in ωB97M-V, unless all three other functionals put another lower. PBE0, and r²SCAN more so, tend to spread a hole or an extra electron too widely, which makes such ions too stable. An anion counts only if it holds its electron, in ωB97M-V and at its own structure, since the energy of one that doesn't depends on the basis.", "CCSD(T)": "On BHandHLYP's determinant of the same state, in x2c-QZVPPall with diffuse s to f functions (on H, x2c-TZVPPall with diffuse s and p). The empty orbitals are cut to the natural ones with fillings over about 10⁻⁴, and MP2 adds the rest. The valence is correlated, with the outer core of groups 1 to 12 and the filled d shell of groups 13 and 14. It isn't extrapolated to a complete basis.", "shared_terms": "Every method's value includes the same spin–orbit shift, from two-component X2C with Boettger's screening, in a split-valence basis, with 30% exact and 70% non-collinear Slater exchange, whose spin part is scaled where a transition metal's spin would otherwise change. In tests that scaling itself lowered a state by up to 0.14 eV (2% of an ionisation energy), and which states had it isn't recorded. The shift can also miss much of a degenerate level's lowering, which matters most in small radicals of heavy metals. Adiabatic values and thresholds are for 0 K, with the same unscaled zero-point energies. Vertical ones have none. An affinity is positive where the anion lies below the neutral."}, "checks_against_measurements": ["On 58 measured vertical ionisation energies of main-group molecules (all closed-shell, and mostly halides, hydrides and organics), ωB97M-V is off by a mean of 0.14 eV (1.3%), which passes the limit of 3% that was set beforehand, as do its trends. Its mean signed error is -0.7%, and its largest is 0.64 eV. Its differences between related molecules are 8% off, and 123 of the 123 that are clearly not zero have the right sign. The other methods' mean errors are PBE0-D3(BJ) 2.6% on 58, r²SCAN-D4 3.9% on 58, B2GP-PLYP-D3(BJ) 1.5% on 58, CCSD(T) 0.8% on 57.", "On 34 measured adiabatic ionisation energies of main-group molecules (mostly small hydrides, halides and alkyls, and none of Ga, In, Sn or Zn), ωB97M-V is off by a mean of 0.16 eV (1.6%), which passes the limit of 3% that was set beforehand, as do its trends. Its mean signed error is -1.5%, and its largest is 0.49 eV. Its differences between related molecules are 6% off, and 62 of the 63 that are clearly not zero have the right sign. The other methods' mean errors are PBE0-D3(BJ) 2.0% on 52, r²SCAN-D4 2.6% on 52, B2GP-PLYP-D3(BJ) 1.4% on 52, CCSD(T) 0.7% on 52. Cases that ωB97M-V was probably fitted to don't count for it.", "On 16 measured thresholds of dissociative ionisation (of halomethanes, three hydrides and three carbonyls), ωB97M-V is off by a mean of 0.25 eV (2.1%), which passes the limit of 3% that was set beforehand, as do its trends. It had no case like this one, so this counts as unchecked.", "Vertical affinities and the other thresholds have no check of their own."], "check_of_the_search": "120 of these molecules, of up to 25 atoms, were drawn at random and calculated again from other starts, with twice the search. Of 63 main-group ones, 59 kept their ionisation energies and adiabatic affinity within 0.05 eV (about 0.5% of an ionisation energy), and in 1 a value changed by over 0.2 eV or only one search found the ion. Of 57 with a transition metal, 54 kept their ionisation energies and adiabatic affinity within 0.05 eV (about 0.5% of an ionisation energy), and in none a value changed by over 0.2 eV or only one search found the ion.", "check_in_a_second_code": "Psi4 1.11 repeated ωB97M-V's single points for 56 small molecules drawn at random, from its own first guess and with no search for the electronic state. Of 99 adiabatic ionisation energies and affinities, 88 agree within 0.02 eV (about 0.2% of an ionisation energy, or 1% of an affinity), and 9 differ by over 0.1 eV. In 8 of those Psi4's total energies are the higher, as they would be if it stopped in a higher state. The median difference is 0.3 meV. ", "doubts": ["Some of these results are doubtful; see the notes after them."], "ionisation": {"vertical_ionisation_energy": {"eV": {"ωB97M-V": 8.97, "PBE0-D3(BJ)": 8.93, "r²SCAN-D4": 8.87, "B2GP-PLYP-D3(BJ)": 9.02, "CCSD(T)": 9.12}, "agreement": "They agree on its sign, and span 0.25 eV (3% of ωB97M-V's).", "of_which_eV": {"spin–orbit": 0.0}}, "adiabatic_ionisation_energy": {"eV": {"ωB97M-V": 8.72, "PBE0-D3(BJ)": 8.68, "r²SCAN-D4": 8.61, "B2GP-PLYP-D3(BJ)": 8.76, "CCSD(T)": 8.84}, "agreement": "They agree on its sign, and span 0.23 eV (3% of ωB97M-V's).", "of_which_eV": {"zero-point": -0.04, "spin–orbit": 0.0}}, "the_ion's_relaxation_from_the_neutral's_structure_in_ωB97M-V_eV": -0.22, "the_orbital_that_is_emptied_in_ωB97M-V": {"percent_on": {"C 2p": 98}, "rms_radius_Å": 1.7, "without_that_electron_it_is_a": "doublet"}}, "attachment": {"notes": ["At the neutral's structure, thiophene⁻ isn't bound in these calculations, so no vertical affinity is given.", "No form of thiophene⁻ was found that holds its electron and lies less than 1 eV above thiophene, in ωB97X-D3(BJ) and without zero-point energy."]}, "breaking": {"a_threshold_is": "The least energy that an electron has to bring, for two parts at rest in their lowest forms. An ion can appear later than that, since no barrier or rate of breaking is calculated, and attachment happens only at the molecule's resonances, which aren't calculated either. A negative threshold means that the step gives out energy. To break a bond into neutrals or an ion pair, an electron usually has to excite the molecule first, which can take several eV more than the energy given. Only the breaks that are listed were calculated, and another, such as one within a ligand or the loss of H2 or HX, may need less.", "breaks": [{"parts": [{"species": "C4H3S (SMILES [c]1ccsc1)", "spins": {"C4H3S (SMILES [c]1ccsc1)": "doublet", "C4H3S⁺ (from the SMILES [c]1ccsc1)": "singlet", "C4H3S⁻ (from the SMILES [c]1ccsc1)": "singlet"}, "in_ωB97M-V_eV": {"adiabatic ionisation energy": 8.56, "adiabatic electron affinity": 1.56}}, {"species": "H", "name": "hydrogen atom", "spins": {"H": "doublet", "H⁺": "singlet", "H⁻": "singlet"}, "in_ωB97M-V_eV": {"adiabatic ionisation energy": 13.45, "adiabatic electron affinity": 0.76}}], "thresholds": [{"bond dissociation energy at 0 K": "thiophene → C4H3S (SMILES [c]1ccsc1) + H", "eV": {"ωB97M-V": 4.97, "PBE0-D3(BJ)": 4.8, "r²SCAN-D4": 4.71, "B2GP-PLYP-D3(BJ)": 4.9, "CCSD(T)": 4.93}, "agreement": "They agree on its sign, and span 0.26 eV (5% of ωB97M-V's).", "of_which_eV": {"zero-point": -0.35, "spin–orbit": 0.0}}, {"dissociative ionisation": "e⁻ + thiophene → C4H3S⁺ (from the SMILES [c]1ccsc1) + H + 2 e⁻", "eV": {"ωB97M-V": 13.53, "PBE0-D3(BJ)": 13.55, "r²SCAN-D4": 13.51, "B2GP-PLYP-D3(BJ)": 13.55, "CCSD(T)": 13.64}, "agreement": "They agree on its sign, and span 0.13 eV (1% of ωB97M-V's).", "of_which_eV": {"zero-point": -0.4, "spin–orbit": 0.0}, "dissociation_energy_of_thiophene⁺_into_these_in_ωB97M-V_eV": 4.81}, {"dissociative ionisation": "e⁻ + thiophene → C4H3S (SMILES [c]1ccsc1) + H⁺ + 2 e⁻", "eV": {"ωB97M-V": 18.42, "PBE0-D3(BJ)": 18.43, "r²SCAN-D4": 18.31, "B2GP-PLYP-D3(BJ)": 18.47, "CCSD(T)": 18.53}, "agreement": "They agree on its sign, and span 0.22 eV (1% of ωB97M-V's).", "of_which_eV": {"zero-point": -0.35, "spin–orbit": 0.0}, "dissociation_energy_of_thiophene⁺_into_these_in_ωB97M-V_eV": 9.71}, {"dissociative attachment": "e⁻ + thiophene → C4H3S⁻ (from the SMILES [c]1ccsc1) + H", "eV": {"ωB97M-V": 3.41, "PBE0-D3(BJ)": 3.39, "r²SCAN-D4": 3.31, "B2GP-PLYP-D3(BJ)": 3.36, "CCSD(T)": 3.32}, "agreement": "They agree on its sign, and span 0.10 eV (3% of ωB97M-V's).", "of_which_eV": {"zero-point": -0.39, "spin–orbit": 0.0}}, {"dissociative attachment": "e⁻ + thiophene → C4H3S (SMILES [c]1ccsc1) + H⁻", "eV": {"ωB97M-V": 4.21, "PBE0-D3(BJ)": 4.21, "r²SCAN-D4": 4.03, "B2GP-PLYP-D3(BJ)": 4.39, "CCSD(T)": 4.21}, "agreement": "They agree on its sign, and span 0.36 eV (9% of ωB97M-V's).", "of_which_eV": {"zero-point": -0.35, "spin–orbit": 0.0}}, {"ion pair": "e⁻ + thiophene → C4H3S⁺ (from the SMILES [c]1ccsc1) + H⁻ + e⁻", "eV": {"ωB97M-V": 12.76, "PBE0-D3(BJ)": 12.97, "r²SCAN-D4": 12.83, "B2GP-PLYP-D3(BJ)": 13.04, "CCSD(T)": 12.92}, "agreement": "They agree on its sign, and span 0.28 eV (2% of ωB97M-V's).", "of_which_eV": {"zero-point": -0.4, "spin–orbit": 0.0}}]}], "notes": ["In ωB97M-V the lowest dissociative ionisation here is e⁻ + thiophene → C4H3S⁺ (from the SMILES [c]1ccsc1) + H + 2 e⁻, at 13.53 eV. It's the lowest in the other methods too.", "In ωB97M-V the lowest dissociative attachment here is e⁻ + thiophene → C4H3S⁻ (from the SMILES [c]1ccsc1) + H, at 3.41 eV. It's the lowest in the other methods too."]}, "structures": [{"species": "thiophene", "spin": "singlet", "starts_relaxed": {"by the learned potential": 16, "by DFT": 1}, "in_ωB97X-D3(BJ)": {"parts": [{"part": "CH", "count": 1, "distances_Å": {"C–H": 1.082}, "Hirshfeld_charge_e": -0.02}, {"part": "CH", "count": 1, "distances_Å": {"C–C": 1.426, "C–H": 1.082}, "Hirshfeld_charge_e": -0.02}, {"part": "CH", "count": 2, "distances_Å": {"C–C": 1.362, "C–H": 1.08}, "Hirshfeld_charge_e": -0.03}, {"part": "S", "count": 1, "distances_Å": {"C–S": [1.709, 1.709]}, "Hirshfeld_charge_e": 0.11}], "zero_point_energy_eV": 1.84, "atoms_Å": "C 0.000 0.000 0.000; C -1.371 0.358 -0.162; C -1.613 1.653 0.187; S -0.189 2.439 0.710; C 0.754 1.035 0.466; H 0.402 -0.980 -0.221; H -2.137 -0.317 -0.520; H -2.553 2.183 0.165; H 1.812 1.043 0.680"}}, {"species": "thiophene⁺", "spin": "doublet", "⟨S²⟩_in_ωB97M-V": 0.77, "starts_relaxed": {"by the learned potential": 22, "by DFT": 2}, "in_ωB97X-D3(BJ)": {"parts": [{"part": "CH", "count": 1, "distances_Å": {"C–H": 1.082}, "Hirshfeld_charge_e": 0.14, "Hirshfeld_spin": 0.09}, {"part": "CH", "count": 1, "distances_Å": {"C–C": 1.37, "C–H": 1.082}, "Hirshfeld_charge_e": 0.14, "Hirshfeld_spin": 0.09}, {"part": "CH", "count": 2, "distances_Å": {"C–C": 1.42, "C–H": 1.084}, "Hirshfeld_charge_e": 0.21, "Hirshfeld_spin": 0.4}, {"part": "S", "count": 1, "distances_Å": {"C–S": [1.704, 1.705]}, "Hirshfeld_charge_e": 0.31, "Hirshfeld_spin": 0.01}], "zero_point_energy_eV": 1.804, "atoms_Å": "C 0.000 0.000 0.000; C -1.302 -0.316 0.287; C -2.128 0.839 0.309; S -1.279 2.279 -0.024; C 0.168 1.396 -0.198; H 0.819 -0.704 -0.073; H -1.683 -1.310 0.478; H -3.193 0.862 0.511; H 1.097 1.902 -0.436"}}], "notes_on_the_results": {"doubts": ["The methods disagree on the spin of C4H3S⁺ (from the SMILES [c]1ccsc1): the triplet is lower in r²SCAN-D4, by up to 0.02 eV. The relaxed C4H3S⁺ (from the SMILES [c]1ccsc1) is taken as the singlet in every method."]}, "run_times": ["search over shapes, conformers and spins, with the learned potential OrbMol-v2, 2 runs (8 to 9 atoms): 14 to 19 s each on 4 vCPUs (AMD EPYC).", "ωB97X-D3(BJ) relaxations of a neutral species, with its vibrations, and its single points in four functionals and with spin–orbit coupling, and its ions at that structure, its Hartree–Fock orbitals and its dipole in small fields, in PySCF, 3 runs (1 to 9 atoms): 6 to 957 s each on 4 vCPUs (AMD EPYC).", "CCSD(T) in a quadruple-zeta basis, in PySCF, 5 runs (8 to 9 atoms): 74 to 889 s each on 8 vCPUs (AMD EPYC).", "search over the ions' shapes, conformers and spins, with the learned potential OrbMol-v2, 2 runs (8 to 9 atoms): 28 to 47 s each on 4 vCPUs (AMD EPYC).", "ωB97X-D3(BJ) relaxations of a cation, with its vibrations, and its single points in four functionals and with spin–orbit coupling, in PySCF, 3 runs (1 to 9 atoms): 4 to 758 s each on 4 vCPUs (AMD EPYC).", "ωB97X-D3(BJ) relaxations of an anion, in PySCF (9 atoms): 83 s on 4 vCPUs (AMD EPYC).", "ωB97X-D3(BJ) relaxations of an anion, with its vibrations, and its single points in four functionals and with spin–orbit coupling, in PySCF, 2 runs (1 to 8 atoms): 4 to 515 s each on 4 vCPUs (AMD EPYC).", "CCSD(T) in a quadruple-zeta basis, in PySCF, 3 runs (1 atoms): 4 s each on 4 vCPUs (AMD EPYC)."]}